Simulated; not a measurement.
{"material": "A free film of cubic (Fm-3m) HfO2 with (110) faces, 12 layers of cations thick, at its crystal's own lattice, bare", "series": ["A free film of cubic (Fm-3m) HfO2 with (110) faces, at its crystal's own lattice, bare. What changes is the thickness.", "A free film of HfO2 with faces that come from the fluorite cube's {110}, 12 layers of cations thick, at its crystal's own lattice, bare. What changes is the phase and its face.", "A free film of a compound in the phase cubic (Fm-3m) with (110) faces, 12 layers of cations thick, at its crystal's own lattice, bare. What changes is the compound."], "method": "Plane-wave PAW DFT in VASP 6.6.1, with static nuclei and a 600 eV cutoff, on a neutral periodic film of Hf24O48 with 14 Å of vacuum and a dipole correction. It was cut from the crystal's r²SCAN+rVV10 structure (indexed on a cell of 5.040, 5.040 and 5.040 Å at 90.0°, 90.0° and 90.0°), with a face of 5.040 × 7.127 Å at 90.0°. Energies are on a 2×1 k-mesh that is shifted off Γ. Levels are on a 2×2 one with Γ, which can miss a band's edge, and so are HSE06's energies, as differences from r²SCAN+rVV10's. One-shot HSE06 is HSE06's energy and levels on r²SCAN+rVV10's orbitals, without self-consistency. There is no vibrational energy, substrate or electrode. The learned potential PET-MAD, with an electrostatic term of ours, relaxed 214 arrangements of a face on 1 cut between the layers of cations, with the inside held, and then 38 whole films. It also relaxed 1 start made from the forms that like films take at another thickness or strain, in a smaller cell or in a like compound. With steps from PET-MAD, r²SCAN+rVV10 relaxed 4 structures, and this is the lowest that keeps the phase. The others ended -1.05, -1.42 and -1.44 eV from it. One that only DFT keeps may have little or no barrier against leaving its phase. No larger cell was searched, and no other phase unless this film or a like one fell into it. It was held to the symmetry that it was cut with. The other functionals' values are single points on that structure and on its crystal's. By our own marks, a film keeps its phase if at most a twentieth of its middle layers' bonds break, as few are new, and as vectors they lie within 0.11 Å of the crystal's on average. A bond that moves by over 1.2 Å counts as broken.", "known_errors": ["r²SCAN+rVV10's bare surface energies, as means over Wulff shapes, against 17 measured on oxides, nearly all by calorimetry on powders: 28% off on average (our mark is 25%), and 7 are too large in size; the changes between them are 79% off (mark 50%), and 37 of 49 go the right way. This missed our marks. The measurements disagree too: monoclinic ZrO2 has 3.45 J/m² by its heat of solution (Radha et al., 2009), and 1.93 by that of adsorbing water (Drazin and Castro, 2015).", "r²SCAN+rVV10's shifts of the outer atoms, against 18 from diffraction on TiO2, Al2O3, MgO and ZnO: 64% off on average (our mark is 40%), and 12 are too large in size; 16 of 18 have the right sign. This missed our marks.", "The crystals' ionisation energies in HSE06, one-shot or self-consistent, against 9 from photoemission on oxides and GaN: 7% off on average (our mark is 10%), and 3 are too large in size; the changes between them are 71% off (mark 50%), and 24 of 27 go the right way. This missed our marks.", "A search with twice the effort, from another seed, found a lower form, by over 0.02 J/m², in 0 of 40 bare films that keep their phase. The largest gain was 0.00 J/m², or 0% of their mean surface energy.", "The records give the forms so found, but a film with no such start may have missed as much.", "In PBEsol, Quantum ESPRESSO's energies for each area differ from VASP's by 1.1% on average, in 82 of our bare films.", "On average over the 348 of our bare HfO2 films that had both, one-shot HSE06 differs from self-consistent HSE06 by 0.3% in the energy for each area, +0.05 eV (+0.6%) in the ionisation energy and +0.13 eV (+2.5%) in the gap.", "Another code, our DFT code, with its own PAW files, puts the polar, antipolar and tetragonal crystals' r²SCAN+rVV10 energies over the monoclinic's within 2.1 meV per cation of VASP's, and within 3.5%."], "thickness_at_the_crystal's_density_nm": 2.14, "r²SCAN+rVV10_phase": "Of the 96 bonds that its middle has as cut, it has broken 0, and it has made 0 new. As vectors they lie 0.04 Å from the crystal's. The coordination there is 8.0. So it keeps its phase, but only while its symmetry is held. Without its symmetry, the lowest film that was found lies 1.44 eV a cell (60 meV per cation) lower in r²SCAN+rVV10, at the same lattice. Of the 96 bonds that that one's middle has as cut, it has broken 0, and it has made 0 new. As vectors they lie 0.34 Å from the crystal's. The coordination there is 6.5. So it has left its phase, as it was cut. Of the compound's crystals that we calculated, each turned and strained to fit, the nearest to its middle is tetragonal (P4₂/nmc), with the atoms a root-mean-square 0.17 Å off, and the next is cubic P-43m (the rhombohedral R3m phase before any strain), at 0.22 Å. That is no close fit.", "energies": {"about": "The film's energy over that of its crystal, for the area of its two faces, so it's their mean.", "surface_energy_J_per_m2": {"r²SCAN+rVV10": 1.905, "r²SCAN": 1.639, "PBEsol": 1.522, "LDA": 1.747, "one-shot HSE06": 1.51, "spread_as_percent_of_the_main_value": 21}, "the_compound's_usual_phase": "monoclinic (P2₁/c)", "the_film's_energy_over_that_phase's_crystal_meV_per_cation": {"r²SCAN+rVV10": 559.0, "r²SCAN": 539.5, "PBEsol": 487.7, "LDA": 492.3, "one-shot HSE06": 520.3}, "its_own_crystal's_part_of_that_meV_per_cation": {"r²SCAN+rVV10": 203.1, "r²SCAN": 233.2, "PBEsol": 203.4, "LDA": 166.0, "one-shot HSE06": 238.1}}, "r²SCAN+rVV10_stress": {"about": "The film's stress beyond its crystal's, as the mean of its two faces. It's positive where a face would shrink, and x is along the cell's first axis.", "surface_stress_N_per_m": {"xx": -2.61, "yy": 6.43, "xy": -0.03}}, "levels_eV": {"the_top's_vacuum_over_the_bottom's": {"r²SCAN+rVV10": 0.0, "r²SCAN": 0.0, "PBEsol": 0.0, "LDA": 0.0}, "about_the_edges": "Against the vacuum beside each face. The film's own edges are its last filled and first empty levels, wherever in the film they lie. The crystal's edges are those of the bulk, placed by the mean potential at the middle layers' cations, so they leave out surface states and confinement.", "the_film's_own_edges": {"r²SCAN+rVV10": {"top": {"ionisation_energy": 5.11, "electron_affinity": 1.51}, "bottom": {"ionisation_energy": 5.11, "electron_affinity": 1.51}, "gap": 3.6}, "one-shot HSE06": {"top": {"ionisation_energy": 5.87, "electron_affinity": 1.21}, "bottom": {"ionisation_energy": 5.87, "electron_affinity": 1.21}, "gap": 4.66}}, "the_crystal's_edges": {"r²SCAN+rVV10": {"top": {"ionisation_energy": 5.57, "electron_affinity": 1.29}, "bottom": {"ionisation_energy": 5.57, "electron_affinity": 1.29}, "gap": 4.28}, "one-shot HSE06": {"top": {"ionisation_energy": 6.27, "electron_affinity": 0.83}, "bottom": {"ionisation_energy": 6.27, "electron_affinity": 0.83}, "gap": 5.44}}}, "r²SCAN+rVV10_structure": {"about": "Coordinations are Hoppe's effective ones, with their weighted bond lengths. An anion's charge is Bader's, with its hydrogens'. A face's anions are those down to 1.2 Å under its outer layer of cations.", "space_group_within_0.05_A": "Pmmn", "its_cut_leaves_two_like_faces": true, "the_crystal": {"coordination": 8.0, "bond_A": 2.182, "bader_charge_e": 2.7, "anions": ["8 O on 4 cations at 2.18 Å, -1.35 e"]}, "layers_of_cations_from_the_top": {"coordination": [5.8, 7.6, 7.9, 8.0, 8.0, 8.0, 8.0, 8.0, 8.0, 7.9, 7.6, 5.8], "bond_A": [2.103, 2.177, 2.178, 2.182, 2.181, 2.182, 2.182, 2.181, 2.182, 2.178, 2.177, 2.103], "bader_charge_e": [2.6, 2.68, 2.69, 2.7, 2.7, 2.7, 2.7, 2.7, 2.7, 2.69, 2.68, 2.6]}, "spacings_between_them_A": [1.376, 2.045, 1.653, 1.859, 1.732, 1.823, 1.732, 1.859, 1.653, 2.045, 1.376], "their_changes_from_the_crystal's_percent": [-22.8, 14.7, -7.2, 4.3, -2.8, 2.3, -2.8, 4.3, -7.2, 14.7, -22.8], "each_face's_anions_and_any_foreign_ones_inside": {"top": ["4 O on 3 cations at 2.14 Å, -1.32 e"], "bottom": ["4 O on 3 cations at 2.14 Å, -1.32 e"]}, "cell_A": [[5.04, 0.0, 0.0], [0.0, 7.127, 0.0], [0.0, 0.0, 33.7]], "fractional_positions": {"O": "0.2596 0.5000 0.7918; 0.2596 0.0000 0.7918; 0.7404 0.5000 0.7918; 0.7404 0.0000 0.7918; 0.7524 0.2500 0.7377; 0.7524 0.7500 0.7377; 0.2476 0.7500 0.7377; 0.2476 0.2500 0.7377; 0.2508 0.0000 0.6853; 0.2508 0.5000 0.6853; 0.7492 0.0000 0.6853; 0.7492 0.5000 0.6853; 0.7503 0.7500 0.6320; 0.7503 0.2500 0.6320; 0.2497 0.2500 0.6320; 0.2497 0.7500 0.6320; 0.2501 0.5000 0.5794; 0.2501 0.0000 0.5794; 0.7499 0.5000 0.5794; 0.7499 0.0000 0.5794; 0.7501 0.2500 0.5264; 0.7501 0.7500 0.5264; 0.2499 0.7500 0.5264; 0.2499 0.2500 0.5264; 0.2501 0.0000 0.4736; 0.2501 0.5000 0.4736; 0.7499 0.0000 0.4736; 0.7499 0.5000 0.4736; 0.7501 0.7500 0.4206; 0.7501 0.2500 0.4206; 0.2499 0.2500 0.4206; 0.2499 0.7500 0.4206; 0.2503 0.5000 0.3680; 0.2503 0.0000 0.3680; 0.7497 0.5000 0.3680; 0.7497 0.0000 0.3680; 0.7508 0.2500 0.3147; 0.7508 0.7500 0.3147; 0.2492 0.7500 0.3147; 0.2492 0.2500 0.3147; 0.2524 0.0000 0.2623; 0.2524 0.5000 0.2623; 0.7476 0.0000 0.2623; 0.7476 0.5000 0.2623; 0.2404 0.2500 0.2082; 0.2404 0.7500 0.2082; 0.7596 0.2500 0.2082; 0.7596 0.7500 0.2082", "Hf": "0.5000 0.2500 0.7841; 0.5000 0.7500 0.7841; 0.0000 0.5000 0.7433; 0.0000 0.0000 0.7433; 0.5000 0.7500 0.6826; 0.5000 0.2500 0.6826; 0.0000 0.0000 0.6336; 0.0000 0.5000 0.6336; 0.5000 0.2500 0.5784; 0.5000 0.7500 0.5784; 0.0000 0.5000 0.5271; 0.0000 0.0000 0.5271; 0.5000 0.7500 0.4729; 0.5000 0.2500 0.4729; 0.0000 0.0000 0.4216; 0.0000 0.5000 0.4216; 0.5000 0.2500 0.3664; 0.5000 0.7500 0.3664; 0.0000 0.5000 0.3174; 0.0000 0.0000 0.3174; 0.5000 0.7500 0.2567; 0.5000 0.2500 0.2567; 0.0000 0.0000 0.2159; 0.0000 0.5000 0.2159"}}, "run_times": ["a crystal's r²SCAN+rVV10 relaxation in VASP, with steps from PET-MAD, 6 runs (12 atoms): 264 to 519 s each on 8 vCPUs (AMD EPYC).", "a search of the faces with the learned potential PET-MAD, 2 runs (72 atoms): 332 to 555 s each on 16 vCPUs (AMD EPYC).", "a film's r²SCAN+rVV10 relaxation in VASP, with steps from PET-MAD, 7 runs (72 atoms): 705 to 2,294 s each on 16 vCPUs (AMD EPYC, Intel Xeon).", "relaxations with the learned potential PET-MAD (72 atoms): 115 s on 8 vCPUs (AMD EPYC).", "a film's single points in VASP, in r²SCAN+rVV10, r²SCAN, PBEsol and the LDA, with Bader's charges by critic2 (72 atoms): 1,000 s on 16 vCPUs (AMD EPYC).", "a film's one-shot HSE06 single point in VASP, after one in r²SCAN+rVV10 (72 atoms): 1,594 s on 16 vCPUs (AMD EPYC).", "a crystal's single points in VASP, in r²SCAN+rVV10, r²SCAN, PBEsol and the LDA, with Bader's charges by critic2, 2 runs (12 atoms): 151 to 262 s each on 8 vCPUs (AMD EPYC).", "a crystal's one-shot HSE06 single point in VASP, after one in r²SCAN+rVV10, 3 runs (12 atoms): 135 to 154 s each on 8 vCPUs (AMD EPYC).", "a crystal's r²SCAN+rVV10 relaxation in VASP, with steps from PET-MAD, 3 runs (12 to 24 atoms): 415 to 482 s each on 16 vCPUs (AMD EPYC).", "a crystal's single points in VASP, in r²SCAN+rVV10, r²SCAN, PBEsol and the LDA, with Bader's charges by critic2 (12 atoms): 176 s on 16 vCPUs (AMD EPYC)."]}